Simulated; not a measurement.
{"step": "N–H + H′₂ → N–H′ + HH′", "site": "a dangling bond on N, backed by three Ga", "place": "0.9 Å into the GaN from interface 2, the N face, (000-1), of GaN under Si₃N₄", "stack": "Si₃N₄ on the polar faces of GaN", "series": ["the step X–H + H′₂ → X–H′ + HH′ (X is the site's own atom), at the dangling bonds in a stack of Si₃N₄ on the polar faces of GaN", "X–H + H′₂ → X–H′ + HH′ (X is the site's own atom), at the dangling bond that H163 leaves in a stack of Si₃N₄ on the polar faces of Al₀.₂₅Ga₀.₇₅N, and in stacks of the same bonding, by the channel's share of Al"], "model": "The clean cell has 292 atoms and is 11.5 × 11.5 Å in the plane. It repeats 12 Å of GaN and 11 Å of amorphous Si₃N₄, with no vacuum. In the plane the GaN has r²SCAN's lattice constant (a = 3.184 Å). The film is one small network of about 3.0 g/cm³, which stands in for the glass. 10% of its atoms are H, which its band edges and permittivity leave out. Interface 1 has 13 Ga–N bonds to the film. Interface 2 has seven N–Si bonds to the film, with three threefold N atoms left unbonded to it. Both faces' bonding was chosen by counting electrons, to fill every bond and to offset the crystal's polarisation. In r²SCAN the highest filled level, which lies mostly on N in the film, is 0.4 eV over the channel's valence edge. The cell has one twofold N atom, five fourfold N atoms and one fivefold Si atom. The cell is one of 48 networks that were annealed by switching bonds under a model of springs, with 21 H atoms on chosen sorts of site. The learned potential PET-MAD relaxed the lowest, and r²SCAN chose among eight for a low energy, a clean gap, a small field in the channel and a usual density. The cell was aged until 47 anneals and pushes with PET-MAD proposed nothing that r²SCAN put 0.01 eV lower. r²SCAN then relaxed its atoms and its period. A real interface has many local structures, and this is only one.", "method": "Plane-wave PAW DFT in our DFT code, with waves that fade out about a cutoff of 510 eV and end at 561, the one k-point (¼, ¼, ¼) and 0.01 eV of Gaussian smearing. A model of springs sketched routes for this step, with its possible partners and the sides from which they meet. PET-MAD and another learned potential followed those, and proposed 2 routes. The meta-GGA r²SCAN took a single point at each one's top, and relaxed the ends of the lowest 1, with all atoms free in a fixed lattice. It ran a climbing-image nudged elastic band of five inner images on 1 of them. The screened hybrid HSE06 then relaxed that route's ends and band again. The values in the double range-separated hybrid HISS are single points on HSE06's structures. The values in r²SCAN+rVV10 and the GGA RPBE are single points on r²SCAN's structures. The periodic images of each stage's fitted dipole are removed by this study's own model of layered dielectrics. Every functional's start, top and end were solved with a search for lower electronic states. This is one step at one site of one model, and another mechanism can be lower. The energies have no vibrations, tunnelling or temperature.", "known_errors": "Against 10 measured activation energies of H₂'s reaction with dangling bonds and of the H's loss, with zero-point terms, HSE06 was 0.35 eV off on average (16% of their size). That missed our marks, but beat predicting no change between like cases. The others' mean misses were: HISS 0.36 eV (17%), r²SCAN 0.39 eV (18%). At the Si and Ge of a channel, its barriers counted from H₂ in the gas were on average 0.33 eV too low (21%), and its energies to free an H atom 0.48 eV too high (18%). Some of the measured barriers count from H₂ dissolved in the oxide, which could move that first error by 0.1 eV (6%) either way. Those are all in Si, SiGe, SiC or SiO₂, and no other material's, passivant's or step's energy was checked. In 162 cases drawn at random, a wider search from another seed found a top over 0.1 eV lower in r²SCAN for 11, by up to 1.05 eV (65% of its barrier). In 124 cases, VASP's r²SCAN barrier on the same structures differed by 0.01 eV on average (0.9%).", "notes": ["In HSE06 the path passes a well of at least 0.21 eV, so it is more than one step, and only one of its tops was climbed."], "conventions": "The reaction energy is the end's less the start's. Each is this route's own local minimum, with the reactants or the products side by side, and their lowest form can lie well under it. Atoms keep their numbers in the clean stack, but for added ones and the site's own H, which follow those, and z runs across the layers. Each near atom is given in one periodic image, so a bond may cross the cell's edge. An IAO charge is an atom's charge in our DFT code's intrinsic atomic orbitals.", "bonds_in_HSE06": {"broken": ["N11–H293", "H294–H295"], "formed": ["N11–H294", "H293–H295"]}, "barrier_eV": {"HSE06": 2.15, "HISS": 2.31, "r²SCAN": 2.13, "r²SCAN+rVV10": 2.14, "RPBE": 2.1}, "reverse_barrier_eV": {"HSE06": 1.47, "HISS": 1.64, "r²SCAN": 1.42, "r²SCAN+rVV10": 1.42, "RPBE": 1.38}, "reaction_energy_eV": {"HSE06": 0.68, "HISS": 0.67, "r²SCAN": 0.71, "r²SCAN+rVV10": 0.72, "RPBE": 0.72}, "eV over the neutral passivated site alone and H₂ in the gas": {"start": {"HSE06": 0.21, "HISS": 0.14, "r²SCAN": 0.13, "r²SCAN+rVV10": 0.01, "RPBE": 0.51}, "top": {"HSE06": 2.35, "HISS": 2.45, "r²SCAN": 2.26, "r²SCAN+rVV10": 2.15, "RPBE": 2.61}, "end": {"HSE06": 0.89, "HISS": 0.81, "r²SCAN": 0.84, "r²SCAN+rVV10": 0.73, "RPBE": 1.23}}, "agreement_of_the_functionals": {"spread_of_the_barrier": "0.21 eV, or 10% of HSE06's barrier", "all_give_the_reaction_energy_one_sign": true}, "paths": {"HSE06": {"distance_along_it_angstrom": [0.0, 1.5, 2.63, 4.56, 5.8, 6.72, 7.91], "uncorrected_energy_eV": [0.0, 1.31, 1.11, 1.67, 2.15, 0.82, 0.68], "lengths_angstrom": {"N11–H293": [1.02, 1.79, 2.25, 2.48, 2.57, 2.48, 2.67], "N11–H294": [2.85, 2.96, 2.35, 1.93, 1.33, 1.02, 1.02], "H293–H295": [2.13, 2.59, 2.99, 1.81, 1.13, 0.74, 0.74], "H294–H295": [0.75, 0.75, 0.74, 0.75, 0.94, 1.55, 1.81]}}, "r²SCAN": {"distance_along_it_angstrom": [0.0, 1.53, 2.72, 4.66, 5.77, 7.17, 9.2], "uncorrected_energy_eV": [0.0, 1.16, 1.11, 1.79, 2.14, 0.86, 0.71], "lengths_angstrom": {"N11–H293": [1.02, 1.91, 2.25, 2.47, 2.57, 2.45, 2.67], "N11–H294": [2.84, 2.97, 2.22, 1.92, 1.35, 1.02, 1.02], "H293–H295": [2.12, 2.52, 2.77, 1.73, 1.13, 0.74, 0.74], "H294–H295": [0.75, 0.74, 0.74, 0.75, 0.93, 1.53, 1.82]}}}, "hydrogen's_vibrations_in_r²SCAN": {"moving_atoms_with_all_others_held": ["H293", "H294", "H295"], "harmonic_modes_per_cm": {"start": [314, 387, 473, 511, 566, 917, 978, 3324, 4335], "top": ["1174i", 275, 1087, 1212, 1313, 1361, 1486, 1618, 2146], "end": [309, 477, 550, 634, 778, 934, 973, 3339, 4322]}, "zero_point_energy_to_add_eV": {"barrier": {"H": -0.081, "D": -0.057}, "reverse_barrier": {"H": -0.113, "D": -0.08}, "reaction_energy": {"H": 0.032, "D": 0.022}}}, "rates": {"about": "Estimates as (kT/h) exp(−barrier/kT), with any zero-point term above, and with no entropy or tunnelling. They are for atoms that already lie as at that end, so the supply of a reactant isn't in them. A barrier under 0.15 eV has none, nor has a path with no top between its ends, or an end that is held or that lies over a dip. The isotope ratio is from the harmonic partition functions of the modes above. An error of 0.1 eV is a factor of 18 at 125 °C, and of 6 at 400 °C.", "forward at 125 °C": {"log10_per_second": {"HSE06": -13.3, "HISS": -15.3, "r²SCAN": -13.0, "r²SCAN+rVV10": -13.1, "RPBE": -12.6}, "spread_in_decades": 2.7, "rate_over_that_with_D_for_every_moving_H": 3.5}, "forward at 400 °C": {"log10_per_second": {"HSE06": -2.3, "HISS": -3.5, "r²SCAN": -2.2, "r²SCAN+rVV10": -2.3, "RPBE": -2.0}, "spread_in_decades": 1.5, "rate_over_that_with_D_for_every_moving_H": 2.7}, "reverse at 125 °C": {"log10_per_second": {"HSE06": -4.3, "HISS": -6.4, "r²SCAN": -3.6, "r²SCAN+rVV10": -3.6, "RPBE": -3.1}, "spread_in_decades": 3.3, "rate_over_that_with_D_for_every_moving_H": 4.0}, "reverse at 400 °C": {"log10_per_second": {"HSE06": 3.0, "HISS": 1.7, "r²SCAN": 3.4, "r²SCAN+rVV10": 3.4, "RPBE": 3.7}, "spread_in_decades": 2.0, "rate_over_that_with_D_for_every_moving_H": 2.9}}, "electrons_in_HSE06": {"gap of GaN, eV": 3.21, "start": {"iao_charges": {"H293": 0.32, "H294": 0.02, "H295": -0.02, "N11": -0.83}}, "top": {"iao_charges": {"H293": 0.24, "H294": 0.18, "H295": -0.21, "N11": -0.89}, "localised orbitals over the valence edge of GaN": [{"eV": 0.99, "spin": "both", "filling": 1.0, "largest_shares": {"N11": 0.26, "H295": 0.24, "N263": 0.08, "H294": 0.07}}]}, "end": {"iao_charges": {"H293": -0.01, "H294": 0.31, "H295": -0.01, "N11": -0.83}}}, "ends_in_HSE06": {"start": [{"atom": "H293", "bonds_angstrom": {"N11": 1.019}}, {"atom": "H294", "bonds_angstrom": {"H295": 0.746}}, {"atom": "H295", "bonds_angstrom": {"H294": 0.746}}, {"atom": "N11", "bonds_angstrom": {"H293": 1.019, "Ga27": 1.927, "Ga24": 1.938, "Ga23": 1.957}, "bond_angles_degrees": [107.0, 107.2, 108.0, 110.0, 110.3, 114.1]}], "end": [{"atom": "H293", "bonds_angstrom": {"H295": 0.744}}, {"atom": "H294", "bonds_angstrom": {"N11": 1.017}}, {"atom": "H295", "bonds_angstrom": {"H293": 0.744}}, {"atom": "N11", "bonds_angstrom": {"H294": 1.017, "Ga24": 1.929, "Ga27": 1.932, "Ga23": 1.952}, "bond_angles_degrees": [105.9, 106.6, 107.9, 110.6, 111.2, 114.1]}]}, "near_atoms_in_HSE06_angstrom": {"start": {"H295": [-2.06, -0.35, -0.24], "H294": [-2.23, -0.99, 0.1], "H293": [-0.47, 0.05, 1.12], "H168": [0.04, -1.74, -0.15], "N11": [-0.5, 0.0, 2.14], "N263": [0.04, 2.3, -0.32], "N271": [-0.59, 0.08, -2.46], "H174": [2.48, -0.56, 1.14], "Si222": [-0.7, 1.9, -1.92], "H161": [1.48, 2.21, 1.24], "N173": [2.71, 0.89, -0.39], "Si204": [1.78, 2.24, -0.8], "Ga27": [1.23, 0.54, 2.79], "Si167": [0.31, -3.14, 0.23], "Si212": [1.01, 0.27, -3.0], "N256": [-2.34, 2.05, -1.06], "N237": [1.15, 1.9, -2.4], "N252": [2.01, -0.99, -2.47], "Ga23": [-1.02, -1.81, 2.65], "N13": [2.53, -0.72, 2.15], "Si230": [3.2, -0.48, -1.25], "Ga24": [-1.86, 1.26, 2.72], "Si227": [-1.21, -1.57, -2.9], "H164": [-3.56, 0.79, 1.05], "N5": [-2.72, -2.3, 2.11], "N6": [-3.61, 0.79, 2.07], "N288": [-2.93, -2.0, -2.47], "Ga21": [-4.0, -1.04, 2.59], "N175": [-4.81, -0.49, -1.18], "N38": [-0.96, -1.76, 4.61], "N39": [-1.87, 1.29, 4.63], "Ga56": [-0.55, 0.01, 5.28]}, "top, those over 0.1 Å from the start": {"H295": [0.0, 0.0, 0.0], "H294": [-0.27, 0.0, 0.9], "H293": [-0.01, 1.13, -0.03], "H161": [1.62, 2.11, 1.23], "Si204": [1.85, 2.29, -0.87]}, "end, those over 0.1 Å from the start": {"H295": [0.57, -0.55, -0.18], "H294": [-0.5, 0.05, 1.15], "H293": [1.01, 0.02, -0.02], "H168": [-0.23, -1.88, -0.16], "N173": [2.86, 1.02, -0.45]}}, "run_times": ["r²SCAN relaxation in our DFT code (292 atoms): 60 s on 16 vCPUs (AMD EPYC).", "r²SCAN single point with a search for lower states in our DFT code (292 atoms): 124 s on 16 vCPUs (AMD EPYC).", "sketches of the reaction's routes from a model of springs: 7 s on 2 vCPUs (AMD EPYC).", "searches for saddles and their ends with a learned potential, and not DFT (294 atoms): 33 s on one shared H100.", "r²SCAN single point in our DFT code, 2 runs (294 atoms): 49 to 52 s each on 16 vCPUs (AMD EPYC).", "r²SCAN relaxation of a reaction's end in our DFT code, 4 runs (294 atoms): 103 to 237 s each on 16 vCPUs (AMD EPYC, Intel Xeon).", "search of the reaction's routes with the learned potential PET-MAD (294 atoms): 1,383 s on 16 vCPUs (AMD EPYC).", "r²SCAN elastic band in our DFT code (294 atoms): 2,660 s on 16 vCPUs (Intel Xeon).", "r²SCAN single point with a search for lower states in our DFT code, 3 runs (294 atoms): 12 to 14 s each on one H100.", "HSE06 relaxation in our DFT code (292 atoms): 520 s on 16 vCPUs (AMD EPYC).", "HSE06 single point with a search for lower states in our DFT code (292 atoms): 599 s on 32 vCPUs (AMD EPYC).", "HSE06 relaxation of a reaction's end in our DFT code, 2 runs (294 atoms): 18 to 21 s each on one H100.", "HSE06 elastic band in our DFT code (294 atoms): 182 s on one H100.", "HSE06 single point with a search for lower states in our DFT code, 3 runs (294 atoms): 40 to 43 s each on one H100.", "HISS single point with a search for lower states in our DFT code, 3 runs (294 atoms): 57 to 71 s each on one H100.", "HISS single point with a search for lower states in our DFT code (292 atoms): 620 s on 32 vCPUs (AMD EPYC).", "RPBE single point with a search for lower states in our DFT code, 3 runs (294 atoms): 11 to 12 s each on one H100.", "RPBE single point with a search for lower states in our DFT code (292 atoms): 113 s on 16 vCPUs (AMD EPYC).", "r²SCAN+rVV10 single point with a search for lower states in our DFT code, 3 runs (294 atoms): 12 to 13 s each on one H100.", "r²SCAN+rVV10 single point with a search for lower states in our DFT code (292 atoms): 159 s on 16 vCPUs (AMD EPYC).", "r²SCAN displacements of hydrogen in our DFT code, 3 runs (294 atoms): 821 to 1,233 s each on 16 vCPUs (AMD EPYC, Intel Xeon)."]}